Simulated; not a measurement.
{"formula": "Cs2CuCmBr6", "space_group": "Fm-3m", "property": "relaxed structure and formation energy", "method": {"name": "r²SCAN+rVV10", "program": "dft", "known_error": "On compounds of Pa to Cm in our tests, with or without rVV10, it missed over 50 measured formation enthalpies by 0.07 to 0.08 eV per atom and 147 volumes by 2.2% on average."}, "notes": ["DFT took every step of the relaxation. No distortion of lower symmetry was looked for, except any that an order of spins or orbitals brings, so the crystal may be unstable against one.", "The values with spin–orbit coupling rest on a further run, with no atom moved and the spins started along c. All the others leave it out. With Pa to Cm we haven't tested the coupling's effect on the formation energy against measurement, and it can differ much between functionals and between programs.", "The hull is built from a list of measured and predicted phases of these elements, in the same method. Most of those were relaxed by a learned potential and then loosely by DFT, which in a few left the potential's cell as it was.", "In our tests the cohesive energies of 22 transition metals missed by 0.4 eV per atom on average, and a compound carries its elements' errors in proportion.", "In our tests the cohesive energies of Th to Cm missed by up to 1 eV per atom.", "The density takes Cm's mass number as 247.", "Our list of phases has no other structure of this formula, so none was compared.", "Nearly all the compounds of Cm from which the hull is built are copies of like elements' compounds, so a missing competing phase is likelier than usual.", "r²SCAN binds monovalent Cu in halides too weakly against divalent Cu and the metal, by 0.3 to 0.5 eV for each Cu atom in our tests against measurement. So it makes the real CuCl, CuBr and CuI unstable, and halides with less Cu too stable.", "Curium has no stable isotope, so this crystal is radioactive.", "Its gap is called direct or indirect in the zone of the magnetic cell, which is twice as large as the crystal's primitive cell and folds its bands.", "The gap of a halide in r²SCAN+rVV10 is typically 25 to 35% too narrow, by our tests.", "With spin–orbit coupling a gap in r²SCAN+rVV10 is usually too narrow, so it needn't be nearer the real one than the gap without.", "r²SCAN+rVV10 can choose the wrong magnetic order, or give one to a crystal that really has none."], "structure": {"cell": {"a": 10.969}, "sites": [["Cs", "8c", 0.25, 0.25, 0.25], ["Cu", "4a", 0, 0, 0], ["Cm", "4b", 0.5, 0.5, 0.5], ["Br", "24e", 0.2416, 0, 0]], "relaxed_in": "r²SCAN+rVV10", "before_relaxation": {"source": "a guess, made by putting other elements into another crystal's structure, with its cell estimated from like compounds, by learned potentials and a fit to DFT's volumes", "space_group": "Fm-3m", "cell": {"a": 11.064}, "sites": [["Cs", "8c", 0.25, 0.25, 0.25], ["Cu", "4a", 0, 0, 0], ["Cm", "4b", 0.5, 0.5, 0.5], ["Br", "24e", 0.2422, 0, 0]]}}, "values": {"formation_energy_eV_per_atom": -1.727, "energy_above_hull_meV_per_atom": 29, "cohesive_energy_eV_per_atom": 3.6, "band_gap_eV": 1.8, "gap_is_direct": true, "least_direct_gap_eV": 1.8, "density_g_per_cm3": 5.31, "volume_Å3_per_atom": 32.99, "magnetic_order": "antiferromagnetic", "kind_of_order_is_decided_in_this_method": true, "net_moment_μB_per_formula_unit": 0.0, "formation_energy_with_spin_orbit_eV_per_atom": -1.717, "band_gap_with_spin_orbit_eV": 1.62, "dimensions_of_bonding": 3, "is_polar": false, "nearest_neighbours_Å": {"Cu–Br": 2.65, "Cm–Br": 2.83, "Cs–Br": 3.88}, "neighbours": {"Cs": "12 Br at 3.88 Å [CsBr₁₂ cuboctahedron]", "Cu": "6 Br at 2.65 Å [CuBr₆ octahedron]", "Cm": "6 Br at 2.83 Å [CmBr₆ octahedron]", "Br": "1 Cu at 2.65 Å, 1 Cm at 2.83 Å and 4 Cs at 3.88 Å"}, "lowest_mixture_of_other_formulas": [{"formula": "Cs2CmBr5", "space_group": "Pnma", "share_of_atoms": 0.8, "formation_energy_eV_per_atom": -2.107, "structure_is_by_analogy": true}, {"formula": "Cu3Br4", "space_group": "P-43m", "share_of_atoms": 0.175, "formation_energy_eV_per_atom": -0.405, "structure_is_from": "OQMD"}, {"formula": "Cu", "share_of_atoms": 0.025}], "energy_above_that_mixture_meV_per_atom": 29}, "notes_on_the_results": {"notes": ["Through its 6 Br, Cu shares corners with 6 Cm. Through its 6 Br, Cm shares corners with 6 Cu. That count leaves out Cs.", "The formation energy is relative to bcc Cs, fcc Cu, antiferromagnetic distorted double hcp Cm and solid Br₂.", "The relaxed crystal is itself among the listed phases, one built by analogy with a form of Cs₂NdCuBr₆.", "The spins lie 7.8 Å or more apart and hardly couple, so they would be paramagnetic at all but the lowest temperatures."]}, "run_times": {"relaxation_and_ground_state": ["r²SCAN+rVV10 single point, 7 runs (spin-polarised): from 30 s (10 atoms, 32 k-points, light settings) to 91 s (20 atoms, 16 k-points, light settings) on 4 vCPUs (Intel Xeon), summing to 6.7 min.", "r²SCAN+rVV10 single point (20 atoms, 64 k-points, spin-polarised): 71 s on 16 vCPUs (Intel Xeon).", "r²SCAN+rVV10 relaxation (10 atoms, 3×3×3 k-mesh, spin-polarised, 5 steps): 2.0 min on 4 vCPUs (Intel Xeon).", "r²SCAN+rVV10 single point with band energies, 3 runs (20 atoms, spin-polarised): from 53 s (18 k-points, bands at 10 k-points) to 83 s (64 k-points, bands at 29 k-points) on 16 vCPUs (Intel Xeon), summing to 3.5 min.", "r²SCAN+rVV10+SOC single point with band energies, 2 runs (20 atoms, 18 k-points): 5.2 min (bands at 10 k-points) and 22 min (with a search for the band edges over many further k-points) on 16 vCPUs (Intel Xeon).", "Together these used 9.0 vCPU-hours."]}}